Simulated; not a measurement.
{"formula": "Cs3VO(CO3)(O2)2", "space_group": "Cm", "property": "refractive index and optical absorption", "method": {"name": "r²SCAN by independent particles, moved to HSE06's gap, without excitons, local fields, phonons or spin–orbit coupling", "program": "dft", "known_error": "In our tests on 54 crystals with direct gaps over 1.2 eV, it missed the refractive index measured below the gap by 3% on average, while Abbe numbers were about a quarter too high, and absorption near the edge was often only half the measured."}, "notes": ["The onsets share the error of HSE06's gap. In our tests on 35 oxides of early transition metals to which it gave over 4 eV, HSE06's gap was always wider than the measured one, mostly an edge of absorption, by 1.0 eV on average.", "Coordinates of k are in the reciprocal axes of the conventional cell.", "The remaining notes are on the crystal's structure and ground state.", "In a chromate or an alkali metal's vanadate, the gap in r²SCAN can be too wide, as four were by 15 to 23% in our tests."], "structure": {"cell": {"a": 9.45, "b": 10.113, "c": 6.18, "beta": 123.3}, "sites": [["Cs", "2a", 0, 0, 0], ["Cs", "4b", 0.0321, 0.2808, 0.5468], ["V", "2a", 0.4038, 0, 0.9144], ["C", "2a", 0.7264, 0, 0.2418], ["O", "2a", 0.3001, 0, 0.6001], ["O", "2a", 0.634, 0, 0.3353], ["O", "2a", 0.6404, 0, 0.9857], ["O", "2a", 0.8855, 0, 0.3765], ["O", "4b", 0.2978, 0.127, -0.003], ["O", "4b", 0.4258, 0.1896, 0.9728]], "relaxed_in": "r²SCAN", "starting_structure": "a measured one from the Crystallography Open Database"}, "values": {"refractive_index_at_long_wavelengths": 1.69, "electronic_permittivity": 2.85, "refractive_index_at_589_nm": 1.72, "refractive_index_at_589_nm_by_polarisation": {"nearly perpendicular to the bc plane": 1.7, "along b": 1.71, "at 3° from c": 1.73}, "birefringence_at_long_wavelengths": 0.029, "birefringence_at_589_nm": 0.033, "abbe_number": 37, "onset_of_direct_absorption_at_1_per_μm_eV": 4.21, "onset_above_band_gap_eV": 0.13, "onset_of_direct_absorption_at_10_per_μm_eV": 4.49, "direct_absorption_at_589_nm_per_μm": 0, "efficiency_of_an_ideal_solar_cell_0.5_μm_thick_by_direct_absorption_percent": 0.0}, "ground_state": {"method": "r²SCAN", "program": "dft", "energy_above_hull_meV_per_atom": 48, "magnetic_order": "none"}, "notes_on_the_results": {"notes": ["Every transition is moved up by 1.46 eV, which makes the least direct gap 4.21 eV, as in HSE06. The band gap in HSE06 is 4.08 eV, and without phonons nothing is absorbed between the two.", "The transition across r²SCAN's least direct gap, at the zone-boundary point k = (0, 1, 0), is forbidden or nearly so: its Kane energy 2|p|²/m is under 0.01 eV. No transition at that point up to 3.0 eV higher has a mean Kane energy of 1 eV.", "Some polarisation reaches 1 per μm at 4.21 eV, and each has done so by 5.31 eV. But they don't all reach it at once until 6.22 eV.", "Up to 11 eV, the mean ε₂, smoothed, has 7 peaks, of which the lowest in energy and the most prominent are 0.77 at 4.5 eV, 3.4 at 6.8 eV, 4.6 at 7.4 eV and 3.3 at 10.0 eV."]}, "run_times": {"this_property": ["HSE06 single point with band energies (13 atoms, 36 k-points, bands at 4 k-points): 28 s on 16 vCPUs (AMD EPYC).", "r²SCAN single point with independent-particle optics, 2 runs (13 atoms, 75 k-points): 30 s (1 k-point for the optics, 29 empty bands) and 6.1 min (54 empty bands) on 4 vCPUs (AMD EPYC).", "Together these used 34 vCPU-minutes."]}}